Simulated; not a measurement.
{"title": "HF replacing H on (*C)₂(*CH)CH, on diamond(100)-(2×1), with one H on each dimer atom", "sort": "exchange of an end group", "process": "chemical etching, by neutral molecules or atoms in a vacuum, with no ions, light or solvent", "equation": "(*C)₂(*CH)CH + HF(g) → (*C)₂(*CH)CF + H₂(g)", "notation": "A star marks an atom that is bound to the rest of the solid, a dot a dangling bond, and (g) one molecule or atom in the gas.", "surface": "diamond(100)-(2×1), with one H on each dimer atom.", "molecules": ["HF, hydrogen fluoride"], "series": [{"series": "A molecule breaks one of a surface atom's bonds (the proton's relay: none; the surface: diamond(100)-(2×1), with one H on each dimer atom; the site: 1; the bond: to H; the atom's end groups: H; the atom's bonds to the solid: 3)", "what_changes": "the etchant", "here": "HF"}, {"series": "A molecule breaks one of a surface atom's bonds (the etchant: HF; the surface: diamond(100)-(2×1), with one H on each dimer atom; the site: 1; the bond: to H; the atom's end groups: H; the atom's bonds to the solid: 3)", "what_changes": "the proton's relay", "here": "none"}, {"series": "A molecule breaks one of a surface atom's bonds (the etchant: HF; the proton's relay: none; the atom's end groups: H; the atom's bonds to the solid: 3; the kind of bond: an end group's)", "what_changes": "the surface and its site", "here": "diamond(100)-(2×1), with one H on each dimer atom; site 1; (*C)₂(*CH)CH; bond to H"}], "method": {"slab": "The slab was cut from the bulk crystal, with 8 atomic layers and a back of H-ended dimers. The lowest 3 layers and their H are held. For this record DFT relaxed all but the 64 held atoms of the slab's 160 (C₁₂₈H₃₂), in a periodic cell of 10.06 by 10.06 Å at 90° (1.01 nm²) that is 25 Å high. The cell's sides and the held atoms' places were set beforehand, with our DFT code, another plane-wave PAW code.", "dft": "Plane-wave PAW DFT in VASP 6.6.1, with a cutoff of 500 eV, a 2×2 mesh of k-points shifted from Γ by 0.5 and 0.5 of a step, Gaussian smearing of 0.01 eV and a dipole correction. Each gas is one molecule in a box, at the same cutoff. The PAW datasets are VASP's C_GW_new, F_GW_new and H_GW, whose projectors are applied in real space on slabs. Structures were converged on r²SCAN+rVV10's own forces, to 0.03 eV/Å unless a doubt says otherwise, by our optimiser, in which a learned potential only chooses the next point. Each energy is then a single point from a fresh start, with its total moment held at a whole number. Where a closed shell on a slab had orbitals that polarise easily, or a narrow gap, a start with opposed moments was tried too, and a triplet if that won, if the gap was narrow or, in r²SCAN+rVV10, if one atom had filled and empty levels close together. A molecule with a small gap was tried at other total moments. Other methods began from r²SCAN+rVV10's moments, and on a slab kept an open shell's total. The lowest state is given, and that search can miss a lower one. The values in HSE06-D3(BJ), rev-vdW-DF2 and RPBE are such single points on r²SCAN+rVV10's structures, and not those methods' own minima or saddles. RPBE has no dispersion term, so can put a state that dispersion binds, as it does a large adsorbed molecule, far too high. Short launches in RPBE start each run, seed its spins, and print the charges of r²SCAN+rVV10's orbitals, which they then hold still. Their energies and forces, of which VASP can warn, aren't used. HSE06's exact exchange is on VASP's coarser grid (PRECFOCK = Fast), which by an estimate puts about 1% of such cases off by 0.02 to 0.05 eV, or over 10% of a small value.", "search": "Paths were searched with the potential PET-MAD (PET-MAD-S 1.6, learned from r²SCAN without spin), with D3(BJ) added. From 1 choice of reacting atoms it relaxed 112 poses with the bonds half made, tried to climb from 16 of them to saddles, and drove the bonds from 10 other starts, and found 25 paths, repeats included. 2 of the lowest paths were then tried in DFT. The record gives one that runs downhill from the gas if there is one, and otherwise the lowest, preferring those without side reactions. Each saddle has a negative curvature in DFT, and was followed down on both sides. A lower path, or another reaction altogether, may exist. Any barrier between the gas and the path's start wasn't searched for in DFT. Beside those counts, a second search from 40 new starts, with another learned potential, offered DFT one further path. The path that is given came from it. The lowest product was also sought by a second search, from new starts.", "clusters": "A value “on a cluster” is the slab's in HSE06-D3(BJ), plus the named method's less HSE06-D3(BJ)'s on C4H11F, which is cut from each structure around the reacting atoms, with H on its 8 cut bonds. A gas is its own cluster. Those runs are PySCF's, all-electron and scalar-relativistic (X2C), with density fitting and no counterpoise correction. The functionals are in x2c-TZVPPall with added diffuse functions, and the VV10 and rVV10 terms are evaluated on densities that were converged without them. CCSD(T) is on restricted Hartree–Fock orbitals in x2c-TZVPPall, with a frozen core, and without the empty natural orbitals that MP2 and HSE06 hardly fill. MP2 adds those orbitals and the step to x2c-QZVPPall with diffuse functions, without extrapolating. Whatever the cluster leaves out, such as most of a molecule's binding by dispersion, stays the hybrid's. As a test of the cut, the change from r²SCAN+rVV10 to HSE06-D3(BJ) in the barrier differs by 0.00 eV between cluster and slab, or 0% of that value. In six steps of deposition, ωB97M-V's values on a cluster lay a mean 0.07 eV (6%) from its values on the whole slab in our DFT code, mostly binding more, and 0.19 eV (25%) for one adsorption.", "zero_point_terms": "They are harmonic, from the vibrations of 8 atoms at and around the reacting bonds, with all the others held. DFT's are from central differences of 0.03 Å, which soften the turning of an X–H, so that a free H₂'s or HF's reads up to about 200i cm⁻¹. "}, "known_errors": ["Where 17 saddles from the same search were set against experiments, mostly for small molecules on silicon and metals, r²SCAN+rVV10's energy from the gas was off by 0.38 eV on average (70% of their mean size), and too low in 16. Against seven measured activation energies of eliminations from silanes, halodisilanes and germanes in the gas, r²SCAN+rVV10 with zero-point terms was off by 0.18 eV on average (8%), and missed our mark on the changes between like reactions (0.28 eV off, or about 100% of their mean size). On those molecules ωB97M-V (7%) and CCSD(T) (5%) met our marks. The highest step of one atom's removal didn't predict the measured activation energies of eight whole etches of Si and SiO₂, and missed our mark. Three of those, all by halogens or their atoms, had a stage for which no path to a stable product was found, and the other five were off by 0.8 eV on average (about 80%). These checks, and any counts of repeated searches, are from calculations in our DFT code, another code. The quickest 26 of 28 steps that were searched afresh in both codes had the same sort of outcome, though in one a search found only a part of the path. Their r²SCAN+rVV10 barriers and other energies differed by a mean 0.018 eV (under 2%), and by at most 0.05 eV but for two reaction energies (0.13 and 0.28 eV), whose searches probably found different products. The other 2 weren't compared.", "In a random 44 steps with a whole barrier, a harder search from another seed moved that by a mean 0.04 eV (3%), and lowered no highest saddle by over 0.05 eV, but in two it found only a barrier 0.3 or 0.5 eV (5 or 48%) higher. Of eight with a partial or stray path, it lowered one by 1.05 eV (75% of those barriers' mean). Of 11 with no barrier, it gave a saddle in one. ", "Energies are electronic ones, extrapolated to no smearing, with no zero-point, thermal or entropy terms and no spin–orbit coupling. They hold for this slab and coverage, and the slab's size wasn't varied for this case."], "reacting_bonds": {"mechanism_searched": "The reacting C atom gains F, and the H atom from which it parts gains H.", "site_and_mechanism": "directly", "bonds_to_form": ["C113–F161", "H145–H162"], "bonds_to_break": ["F161–H162", "C113–H145"]}, "outcome": "One saddle was found on the path.", "values": [{"quantity": "barrier", "definition": "The energy of the saddle less that of the path's start.", "eV": {"r²SCAN+rVV10": 3.92, "CCSD(T) on a cluster": 4.53, "HSE06-D3(BJ)": 4.23, "rev-vdW-DF2": 3.66, "RPBE": 3.85, "ωB97M-V on a cluster": 4.25}, "agreement": "The slab's 3 methods with dispersion span 0.57 eV, or 15% of r²SCAN+rVV10's value.", "zero_point_term_to_add_eV": {"r²SCAN+rVV10": -0.23}}, {"quantity": "saddle's energy from the gas", "definition": "The energy of the saddle less that of the reactants apart. It's negative where the saddle lies below the gas's level.", "eV": {"r²SCAN+rVV10": 3.74, "CCSD(T) on a cluster": 4.41, "HSE06-D3(BJ)": 4.09, "rev-vdW-DF2": 3.53, "RPBE": 3.88, "ωB97M-V on a cluster": 4.11}, "agreement": "The slab's 3 methods with dispersion agree on the sign, and span 0.56 eV, or 15% of r²SCAN+rVV10's value. RPBE, without dispersion, has the same sign as r²SCAN+rVV10.", "zero_point_term_to_add_eV": {"r²SCAN+rVV10": -0.21}}, {"quantity": "reverse barrier", "definition": "The energy of the saddle less that of the path's end.", "eV": {"r²SCAN+rVV10": 3.15, "CCSD(T) on a cluster": 3.64, "HSE06-D3(BJ)": 3.34, "rev-vdW-DF2": 2.97, "RPBE": 3.06, "ωB97M-V on a cluster": 3.42}, "agreement": "The slab's 3 methods with dispersion span 0.37 eV, or 12% of r²SCAN+rVV10's value.", "zero_point_term_to_add_eV": {"r²SCAN+rVV10": -0.02}}, {"quantity": "largest rise", "definition": "Each method's own largest rise from one state to a later one, between the reactants and the products, among the states that it calculated. In r²SCAN+rVV10 it's from the path's start to the saddle.", "eV": {"r²SCAN+rVV10": 3.92, "CCSD(T) on a cluster": 4.53, "HSE06-D3(BJ)": 4.23, "rev-vdW-DF2": 3.66, "RPBE": 3.88, "ωB97M-V on a cluster": 4.25}, "agreement": "The slab's 3 methods with dispersion span 0.57 eV, or 15% of r²SCAN+rVV10's value.", "zero_point_term_to_add_eV": {"r²SCAN+rVV10": -0.23}}, {"quantity": "adsorption energy", "definition": "The energy of the path's start less that of the reactants apart. It's negative where the gas binds, before it reacts. Only places near the reacting sites were searched.", "eV": {"r²SCAN+rVV10": -0.18, "CCSD(T) on a cluster": -0.13, "HSE06-D3(BJ)": -0.14, "rev-vdW-DF2": -0.12, "RPBE": 0.03, "ωB97M-V on a cluster": -0.13}, "agreement": "The slab's 3 methods with dispersion agree on the sign, and span 0.06 eV, or 33% of r²SCAN+rVV10's value.", "zero_point_term_to_add_eV": {"r²SCAN+rVV10": 0.02}}, {"quantity": "reaction energy", "definition": "The energy of the products apart less that of the reactants apart. It's negative where the step releases energy. The surface after was relaxed from this path's end, and may not be in its lowest form.", "eV": {"r²SCAN+rVV10": 0.64, "CCSD(T) on a cluster": 0.83, "HSE06-D3(BJ)": 0.81, "rev-vdW-DF2": 0.62, "RPBE": 0.82, "ωB97M-V on a cluster": 0.75}, "agreement": "The slab's 3 methods with dispersion agree on the sign, and span 0.19 eV, or 30% of r²SCAN+rVV10's value. RPBE, without dispersion, has the same sign as r²SCAN+rVV10.", "zero_point_term_to_add_eV": {"r²SCAN+rVV10": -0.22}}, {"quantity": "reaction energy before anything leaves", "definition": "The energy of the path's end less that of the reactants apart.", "eV": {"r²SCAN+rVV10": 0.59, "CCSD(T) on a cluster": 0.77, "HSE06-D3(BJ)": 0.75, "rev-vdW-DF2": 0.56, "RPBE": 0.82, "ωB97M-V on a cluster": 0.69}, "agreement": "The slab's 3 methods with dispersion agree on the sign, and span 0.19 eV, or 32% of r²SCAN+rVV10's value. RPBE, without dispersion, has the same sign as r²SCAN+rVV10.", "zero_point_term_to_add_eV": {"r²SCAN+rVV10": -0.19}}, {"quantity": "desorption energy of what leaves", "definition": "The energy of the products apart less that of the path's end. It includes the surface's relaxation afterwards, and no barrier to it was searched for.", "eV": {"r²SCAN+rVV10": 0.05, "CCSD(T) on a cluster": 0.06, "HSE06-D3(BJ)": 0.06, "rev-vdW-DF2": 0.05, "RPBE": 0.0, "ωB97M-V on a cluster": 0.06}, "agreement": "The slab's 3 methods with dispersion agree on the sign, and span 0.01 eV.", "zero_point_term_to_add_eV": {"r²SCAN+rVV10": -0.03}}], "rate_constants": {"about": "log₁₀ of rates in s⁻¹ over one saddle at one site, by harmonic transition-state theory. Each takes its method's energies, and r²SCAN+rVV10's quantum vibrations of the atoms that the zero-point terms cover, with those under 50 cm⁻¹ raised to that. The spread is that of the methods with dispersion. It isn't the whole error, since tunnelling, other paths, anharmonic motion and the other atoms' entropy are left out. None is given where a barrier is too low for the theory, or from a molecule that the method binds by under 3kT. They haven't been checked against measurements, and aren't rates of growth or etching.", "tables": [{"of": "From the gas over the saddle. It's for a free site and an ideal gas at 1 Torr, and holds while adsorbed molecules mostly desorb again. None is given where they would mostly fill the site.", "rates": [{"celsius": 25, "log10_per_second": {"r²SCAN+rVV10": -56.3, "CCSD(T) on a cluster": -67.6, "HSE06-D3(BJ)": -62.2, "rev-vdW-DF2": -52.8, "RPBE": -58.7, "ωB97M-V on a cluster": -62.6}, "spread_in_decades": 14.8}, {"celsius": 250, "log10_per_second": {"r²SCAN+rVV10": -30.5, "CCSD(T) on a cluster": -36.9, "HSE06-D3(BJ)": -33.8, "rev-vdW-DF2": -28.5, "RPBE": -31.9, "ωB97M-V on a cluster": -34.1}, "spread_in_decades": 8.4}, {"celsius": 600, "log10_per_second": {"r²SCAN+rVV10": -16.5, "CCSD(T) on a cluster": -20.4, "HSE06-D3(BJ)": -18.5, "rev-vdW-DF2": -15.3, "RPBE": -17.4, "ωB97M-V on a cluster": -18.7}, "spread_in_decades": 5.1}]}, {"of": "From the path's start over the saddle. The molecule can desorb instead, so this doesn't rank gases by how readily they react.", "rates": [{"celsius": 25, "log10_per_second": {"r²SCAN+rVV10": -50.7, "CCSD(T) on a cluster": -61.1, "HSE06-D3(BJ)": -55.9, "rev-vdW-DF2": -46.3, "RPBE": null, "ωB97M-V on a cluster": -56.3}, "spread_in_decades": 14.8}, {"celsius": 250, "log10_per_second": {"r²SCAN+rVV10": -23.9, "CCSD(T) on a cluster": null, "HSE06-D3(BJ)": null, "rev-vdW-DF2": null, "RPBE": null, "ωB97M-V on a cluster": null}}]}]}, "notes": ["A separate search over sites and conformers found no product of this equation alone that lies more than 0.05 eV below this path's."], "states": {"about": "All of these are r²SCAN+rVV10's, unless a key names another method. An atom's number is its place in the cell, and a bonded neighbour is any atom within about 1.3 times the sum of the covalent radii, which at a saddle can be a mere contact. Energies count from the surface before the step, with any arriving gas far away. An imaginary wavenumber is from DFT's curvature along a direction that the optimiser's model gave, so its size is roughly a lower limit. Stiff vibrations are the harmonic ones above 1300 cm⁻¹, of the atoms around the reacting bonds alone. A slab's gap and edges are those of the whole thin slab at its k-points, surface states and underside included, so they aren't the material's own. Those points omit Γ, so they can overstate even the slab's gap, and serve only to compare states. Where a molecule has no bound empty level, its LUMO is a state of its box. The dipole is the whole cell's, and is positive where its positive end is on top. Bader's charges are from VASP's smooth valence density, in basins that critic2 found, and in tests lay up to 0.23 e from those of our DFT code (about 6% of Si's, and 10% of H's). ", "in_order": [{"state": "the surface before the step", "is": "a minimum", "lengths_Å": {"C113–H145": 1.1}, "stiff_vibrations_per_cm": [3018, 3030], "bonded_neighbours_Å": {"C113": "H145 1.10, C98 1.54, C102 1.54, C116 1.62", "H145": "C113 1.10"}, "bader_charges_e": {"C113": 0.03, "H145": -0.04}, "gap_eV": {"r²SCAN+rVV10": 4.36, "HSE06-D3(BJ)": 4.62}, "band_edges_from_the_vacuum_eV": {"r²SCAN+rVV10": {"highest_filled": -4.66, "lowest_empty": -0.3}, "HSE06-D3(BJ)": {"highest_filled": -5.11, "lowest_empty": -0.49}}, "dipole_e_Å": 0.0}, {"state": "the arriving gas", "is": "a molecule of HF", "lengths_Å": {"F161–H162": 0.92}, "stiff_vibrations_per_cm": [4055], "bonded_neighbours_Å": {"F161": "H162 0.92", "H162": "F161 0.92"}, "bader_charges_e": {"F161": -0.77, "H162": 0.77}, "homo_lumo_gap_eV": {"r²SCAN+rVV10": 9.72, "HSE06-D3(BJ)": 10.73}}, {"state": "the path's start", "is": "a minimum", "energy_eV": -0.18, "lengths_Å": {"C113–F161": 3.47, "H145–H162": 2.07, "F161–H162": 0.93, "C113–H145": 1.1}, "stiff_vibrations_per_cm": [2988, 3000, 3934], "bonded_neighbours_Å": {"C113": "H145 1.10, C98 1.54, C102 1.54, C116 1.63", "H145": "C113 1.10", "F161": "H162 0.93", "H162": "F161 0.93"}, "bader_charges_e": {"C113": 0.03, "H145": -0.05, "F161": -0.8, "H162": 0.77, "sum over the atoms from the gas": -0.03}, "gap_eV": {"r²SCAN+rVV10": 4.36, "HSE06-D3(BJ)": 4.69}, "dipole_e_Å": -0.35}, {"state": "the saddle", "is": "a saddle", "energy_eV": 3.74, "lengths_Å": {"C113–F161": 2.45, "H145–H162": 0.85, "F161–H162": 1.37, "C113–H145": 2.33}, "angles_deg": {"H162–F161–C113": 63, "H145–C113–F161": 55, "F161–H162–H145": 172, "C113–H145–H162": 70}, "imaginary_wavenumber_per_cm": 930, "stiff_vibrations_per_cm": [2691, 3110], "bonded_neighbours_Å": {"C113": "C98 1.48, C102 1.48, C116 1.58", "H145": "H162 0.85", "F161": "none", "H162": "H145 0.85"}, "bader_charges_e": {"C113": 0.08, "H145": -0.3, "F161": -0.73, "H162": 0.33}, "gap_eV": {"r²SCAN+rVV10": 1.94, "HSE06-D3(BJ)": 2.9}, "dipole_e_Å": -0.86}, {"state": "the path's end", "is": "a minimum", "energy_eV": 0.59, "lengths_Å": {"C113–F161": 1.4, "H145–H162": 0.75, "F161–H162": 2.49, "C113–H145": 4.52}, "stiff_vibrations_per_cm": [3038, 4349], "bonded_neighbours_Å": {"C113": "F161 1.40, C98 1.53, C102 1.53, C116 1.61", "H145": "H162 0.75", "F161": "C113 1.40", "H162": "H145 0.75"}, "bader_charges_e": {"C113": 0.53, "H145": -0.02, "F161": -0.69, "H162": 0.02}, "gap_eV": {"r²SCAN+rVV10": 4.38, "HSE06-D3(BJ)": 4.63}, "dipole_e_Å": -0.19}, {"state": "the surface after the step", "is": "a minimum", "lengths_Å": {"C113–F161": 1.4}, "stiff_vibrations_per_cm": [3039], "bonded_neighbours_Å": {"C113": "F161 1.40, C98 1.53, C102 1.53, C116 1.61", "F161": "C113 1.40"}, "bader_charges_e": {"C113": 0.54, "F161": -0.69}, "gap_eV": {"r²SCAN+rVV10": 4.38, "HSE06-D3(BJ)": 4.62}, "band_edges_from_the_vacuum_eV": {"r²SCAN+rVV10": {"highest_filled": -4.96, "lowest_empty": -0.58}, "HSE06-D3(BJ)": {"highest_filled": -5.44, "lowest_empty": -0.82}}, "dipole_e_Å": -0.18}, {"state": "the leaving gas", "is": "a molecule of H₂", "lengths_Å": {"H145–H162": 0.74}, "stiff_vibrations_per_cm": [4377], "bonded_neighbours_Å": {"H145": "H162 0.74", "H162": "H145 0.74"}, "bader_charges_e": {"H145": 0.03, "H162": -0.03}, "homo_lumo_gap_eV": {"r²SCAN+rVV10": 10.86, "HSE06-D3(BJ)": 11.46}}]}, "structures": {"about": "Positions in Å of the reacting groups and the atoms that hold them, with the vacuum along +z. The minima and saddles are r²SCAN+rVV10's. The slab is periodic in its plane, so two bonded atoms may be printed a cell apart.", "the path's start": "C98 6.29 8.74 12.31; C102 8.81 8.74 12.31; C113 7.55 8.38 13.12; C116 7.55 6.75 13.10; H145 7.56 8.82 14.13; F161 6.35 7.31 16.19; H162 6.62 7.40 15.31", "the saddle": "C98 6.29 8.77 12.34; C102 8.80 8.76 12.33; C113 7.54 8.32 12.97; C116 7.55 6.75 13.10; H145 8.38 9.55 14.76; F161 6.68 8.22 15.25; H162 7.74 9.05 15.02", "the path's end": "C98 6.29 8.74 12.31; C102 8.81 8.74 12.31; C113 7.55 8.36 13.09; C116 7.55 6.75 13.10; H145 9.03 10.26 16.91; F161 7.54 8.88 14.39; H162 8.71 9.93 16.33"}, "run_times": ["search for the step's paths with the learned potential PET-MAD and D3(BJ) (162 atoms): 3,554 s on 16 vCPUs (AMD EPYC).", "starts for a second search with the learned potential PET-MAD and D3(BJ) (162 atoms): 601 s on 8 vCPUs (AMD EPYC).", "searches for saddles and their ends with a learned potential, and not DFT (162 atoms): 45 s on one shared H100.", "single points on a second search's paths with the learned potential PET-MAD and D3(BJ) (162 atoms): 52 s on 4 vCPUs (AMD EPYC).", "search for the lowest product with the learned potential PET-MAD and D3(BJ) (162 atoms): 218 s on 16 vCPUs (Intel Xeon).", "first guesses at the step's saddles with the learned potential PET-MAD and D3(BJ) (162 atoms): 697 s on 16 vCPUs (AMD EPYC).", "relaxations with a learned potential, and not DFT (160 atoms): 16 s on one shared H100.", "checks of the proposed structures with the learned potential PET-MAD and D3(BJ) (162 atoms): 30 s on 8 vCPUs (Intel Xeon).", "single points of a molecule or a capped cluster in HSE06-D3(BJ), ωB97M-V, r²SCAN+rVV10, in a triple-zeta basis, in PySCF, 7 runs (2 to 16 atoms): 10 to 168 s each on 8 vCPUs (AMD EPYC).", "CCSD(T) of a molecule or a capped cluster in a triple-zeta basis, with MP2 in a quadruple-zeta one, in PySCF, 7 runs (2 to 16 atoms): 4 to 134 s each on 8 vCPUs (AMD EPYC)."]}